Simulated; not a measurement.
{"formula": "Cr2Ru2N", "space_group": "R-3m", "property": "Bader charges", "method": {"name": "r²SCAN, with Bader's analysis of the density", "program": "our DFT code", "known_error": "In our tests on over 100 crystals, our DFT code's and VASP's mean charges of an element differed by 0.01 e in the median, and by about 0.3 e at most, in perchlorates, where our DFT code's match a calculation with all the electrons."}, "notes": ["A Bader charge is not an oxidation state: in a salt it's usually smaller, and in an alloy it also counts how the atoms share the space.", "Our own script averages the atoms' charges, and gives any maximum of the density on a bond between two like atoms of a non-metal or metalloid to those atoms.", "Electrons between the atoms, as in an electride, count as an atom's unless the density has a maximum there.", "The remaining notes are on the crystal's structure and ground state.", "r²SCAN can give a metal moments that are too large, or that the real one lacks, and can choose the wrong order.", "r²SCAN puts the magnetic metals Cr, Fe and Co too low in energy beside many of their compounds, so this crystal's energy above the hull may be too high."], "caution": "The crystal's structure or ground state is in some doubt; see the notes after the results.", "structure": {"cell": {"a": 2.713, "c": 26.473}, "sites": [["Cr", "6c", 0, 0, 0.3796], ["Ru", "6c", 0, 0, 0.124], ["N", "3a", 0, 0, 0]], "relaxed_in": "r²SCAN", "starting_structure": "a calculated one, made by putting other elements into a structure from the Materials Project or the Crystallography Open Database and relaxing it with the learned potential PET-OMat"}, "values": {"mean_charges_e": {"Cr": 1.05, "Ru": -0.3, "N": -1.49}, "mean_basin_volumes_Å3": {"Cr": 8.9, "Ru": 14.9, "N": 8.6}}, "ground_state": {"method": "r²SCAN", "program": "our DFT code", "energy_above_hull_meV_per_atom": 170, "magnetic_order": "antiferromagnetic"}, "notes_on_the_results": {"notes": ["The remaining notes are on the crystal's structure and ground state.", "In its magnetic order, a distortion strains the crystal by up to 0.2% and shifts atoms by up to 0.02 Å, which is averaged out in the structure that is given."]}, "run_times": {"this_property": ["Our DFT code, r²SCAN single point with Bader charges (20 atoms, 600 k-points, spin-polarised): 1.8 min on 16 vCPUs (AMD EPYC)."]}}